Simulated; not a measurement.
{"formula": "Sc5NbZn4", "space_group": "P4/mmm", "property": "magnetic ground state among collinear orders", "method": {"name": "r²SCAN", "program": "dft", "known_error": "On metals with no moment on V to Ni or in an f shell in our tests, it told rightly whether a magnet has a net moment or is an antiferromagnet in 4 of 7, gave moments to 7 of 18 that have no magnetic order, and made weak magnets' moments several times too large. Its competing phases and elements may have used any of our builds. Put on one zero, their energies agreed within 0.13 meV per atom in nine of ten, but about one magnetic run in fifty ended in another state."}, "structure": {"cell": {"a": 3.253, "c": 17.847}, "sites": [["Sc", "1a", 0, 0, 0], ["Sc", "2g", 0, 0, 0.1916], ["Sc", "2g", 0, 0, 0.3866], ["Nb", "1d", 0.5, 0.5, 0.5], ["Zn", "2h", 0.5, 0.5, 0.0957], ["Zn", "2h", 0.5, 0.5, 0.2885]], "relaxed_in": "r²SCAN", "starting_structure": "a calculated one from the Alexandria database"}, "values": {"magnetic_order": "none", "kind_of_order_is_decided_in_this_method": true, "net_moment_μB_per_formula_unit": 0.0}, "ground_state": {"method": "r²SCAN", "program": "dft", "energy_above_hull_meV_per_atom": 61}, "notes_on_the_results": {"notes": ["No lower state came from starting with parallel or opposed spins."]}}